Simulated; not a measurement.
{"formula": "Ca3NbAs3O", "space_group": "Pnma", "property": "electric field gradients and quadrupole couplings", "method": {"name": "r²SCAN", "program": "dft", "known_error": "In our tests on 74 crystals, 83 quadrupole couplings of various elements lay typically 10% from the measured ones, and within 25% four times in five, though small ones can be far off."}, "notes": ["The gradients are for atoms at rest. Vzz is the tensor's principal value of largest size. A coupling is the size of eQVzz/h, for the isotope's tabulated quadrupole moment Q (Stone, IAEA, INDC(NDS)-0833, 2021). A site's number counts its element's sites in the structure's order.", "The remaining notes are on the crystal's structure and ground state.", "The gap in r²SCAN is typically 20 to 30% too narrow, by our tests."], "structure": {"cell": {"a": 6.113, "b": 10.315, "c": 12.416}, "sites": [["Ca", "4c", 0.2319, 0.25, 0.126], ["Ca", "8d", 0.2491, 0.5426, 0.3748], ["Nb", "4c", 0.1536, 0.25, 0.5509], ["As", "4c", 0.2383, 0.25, 0.3601], ["As", "8d", 0.2378, 0.5411, 0.128], ["O", "4c", 0.3437, 0.25, 0.9437]], "relaxed_in": "r²SCAN", "starting_structure": "a guess, made by putting other elements into another crystal's structure, and relaxing or resizing it with learned potentials"}, "values": {"sites": {"Ca1": {"Vzz_1e21_V_per_m2": -1.84, "asymmetry": 0.13, "isotope": "43Ca", "quadrupole_coupling_size_MHz": 1.82, "highest_NQR_line_MHz": 0.389}, "Ca2": {"Vzz_1e21_V_per_m2": -1.9, "asymmetry": 0.75, "isotope": "43Ca", "quadrupole_coupling_size_MHz": 1.87, "highest_NQR_line_MHz": 0.377}, "Nb": {"Vzz_1e21_V_per_m2": -5.69, "asymmetry": 0.28, "isotope": "93Nb", "quadrupole_coupling_size_MHz": 44.0, "highest_NQR_line_MHz": 7.29}, "As1": {"Vzz_1e21_V_per_m2": -6.31, "asymmetry": 0.34, "Vzz_axis": "towards a neighbouring Nb", "isotope": "75As", "quadrupole_coupling_size_MHz": 47.5, "highest_NQR_line_MHz": 24.2}, "As2": {"Vzz_1e21_V_per_m2": -7.02, "asymmetry": 0.19, "Vzz_axis": "towards a neighbouring Nb", "isotope": "75As", "quadrupole_coupling_size_MHz": 52.8, "highest_NQR_line_MHz": 26.6}, "O": {"Vzz_1e21_V_per_m2": 0.3, "asymmetry": 0.39, "isotope": "17O", "quadrupole_coupling_size_MHz": 0.188, "highest_NQR_line_MHz": 0.055}}}, "ground_state": {"method": "r²SCAN", "program": "dft", "energy_above_hull_meV_per_atom": 0, "magnetic_order": "none"}, "notes_on_the_results": {"notes": ["By Löwdin's projections, As1's p orbital along the axis of Vzz holds 1.33 electrons, and the two across it 1.37 each on average; As2's p orbital along the axis of Vzz holds 1.34 electrons, and the two across it 1.38 each on average. These counts move charge from anions to cations, so they compare only between sites with like neighbours, and to about 0.03 electron. In our tests an imbalance of under 0.2 electron followed the gradient poorly."]}, "run_times": {"this_property": ["r²SCAN single point with electric field gradients (32 atoms, 48 k-points): 17 s on 16 vCPUs (AMD EPYC).", "r²SCAN single point (32 atoms, 48 k-points): 36 s on 16 vCPUs (AMD EPYC).", "Together these used 14 vCPU-minutes."]}}